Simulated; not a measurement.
{"formula": "SrS3", "space_group": "P-42_1m", "property": "lattice thermal conductivity", "of": {"temperature_K": 600}, "method": {"name": "the phonons' Boltzmann equation with three-phonon, four-phonon and isotope scattering, and wave-like tunnelling between branches, on forces from r²SCAN", "program": "The DFT code, phono3py 4.13 and FourPhonon 1.3, with our own scripts for the force constants", "known_error": "In our tests near 300 K, some in PBEsol, crystals that were too anharmonic for this method or had imaginary modes came out at 0.3 to 4 times the measured value."}, "notes": ["An element's sites are numbered in the order in which the structure lists them.", "Wavevectors q are in the reciprocal axes of the conventional cell.", "The remaining notes are on the crystal's structure and ground state.", "The gap in r²SCAN is typically 20 to 30% too narrow, by our tests."], "caution": "Some of these results are doubtful; see the notes after them.", "values": {"conductivity_W_per_m_K": null}, "structure": {"cell": {"a": 6.752, "c": 3.961}, "sites": [["Sr", "2a", 0, 0, 0], ["S", "2c", 0, 0.5, 0.1936], ["S", "4e", 0.1846, 0.6846, 0.4734]], "relaxed_in": "r²SCAN", "starting_structure": "a calculated one from the Materials Cloud three-dimensional crystals database, as copied in the data set Massive Atomic Diversity"}, "ground_state": {"method": "r²SCAN", "program": "dft", "energy_above_hull_meV_per_atom": 40, "magnetic_order": "none"}, "notes_on_the_results": {"notes": ["The conductivity isn't settled, since at 600 K the calculated widths of its phonons are on average 9.7% of their frequencies, and we trust this perturbation theory only up to 8%. The fitted force constants give no imaginary phonon.", "The solution itself came to 0.81 W/(m K), as a mean over directions. That and the figures below may be far off, and count as no values. In our tests, crystals that were too anharmonic mostly came out at 0.4 to 0.9 times their measured conductivities, but CuI at 4 times. The force constants were fitted to the forces in 140 randomly displaced supercells, with Born charges found by perturbation theory with r²SCAN.", "By direction, the solution came to 0.83 W/(m K) in the plane of a and b, and 0.76 along c.", "The heat capacity is 1.79 MJ/(m³ K). In displacements as large as classical thermal motion's, the cubic forces are 29% of the harmonic ones. The strongest bonds set that figure, which says little of a loosely held atom. Over all the modes, most of which carry little heat, the phonons' widths are on average 9.7% of their frequencies. Four-phonon collisions make 17% of the scattering of those that carry the heat.", "Half of the heat is carried by phonons below 50 cm⁻¹, and nine tenths below 112, in a spectrum that reaches 469 and whose widest gap runs from 259 to 444. Half is carried by free paths of over 6.4 nm, in modes that hold 0.76% of the heat capacity. Half is carried by phonons that are faster than 2.6 km/s, and half by those that live longer than 2.0 ps. These medians follow whichever modes still carry the heat, so more scattering can raise them.", "By frequency, in steps of 20 cm⁻¹ from zero, the shares of the heat are 6, 32, 22, 17, 8, 8 and 4%, with 3% above 140. By branch, counted from the lowest at each wavevector, the first 6 carry 21, 22, 33, 4, 5 and 2%, and the other 18 together 13%.", "These are the 8 modes with the largest shares of the heat on this mesh of 1,377 wavevectors, each with its number of equivalent wavevectors, its frequency, speed and lifetime, and their joint share: branch 3 at q = (1/9, 0, 0), ×4, 26 cm⁻¹, 4.6 km/s, 16 ps, 7.2%; branch 1 at q = (1/9, 0, 1/17), ×8, 20 cm⁻¹, 2.7 km/s, 13 ps, 3.4%; branch 3 at q = (1/9, 0, 1/17), ×8, 34 cm⁻¹, 4.4 km/s, 4.3 ps, 2.8%; branch 3 at q = (0, 0, 1/17), ×2, 23 cm⁻¹, 4.7 km/s, 14 ps, 2.7%; branch 3 at q = (1/9, 1/9, 0), ×4, 42 cm⁻¹, 5.3 km/s, 5.6 ps, 2.7%; branch 2 at q = (1/9, 0, 0), ×4, 20 cm⁻¹, 3.5 km/s, 9.6 ps, 2.5%; branch 2 at q = (1/9, 0, 1/17), ×8, 24 cm⁻¹, 3.2 km/s, 6.1 ps, 2.1%; branch 3 at q = (2/9, 1/9, 1/17), ×16, 65 cm⁻¹, 4.5 km/s, 2.0 ps, 2.1%. The modes nearest Γ also stand for the longer waves that the mesh misses, so their shares, and those of the lowest frequencies, depend on the mesh. The four-phonon rates are sampled at random, so the lifetime and share of a mode that is scattered mostly that way can be far off.", "It would be 18% higher without four-phonon scattering, the same with one isotope of each element, and the same by relaxation times, which treat every collision as resisting the flow. Tunnelling between modes gives 24% of it, or 0.19 W/(m K), which is left out of the shares of the heat above. Our own correction for the longest sound waves, which phono3py's mesh samples poorly, gives 10% of the conductivity. In grains of 100 nm, whose walls scatter every phonon, it is 0.72 W/(m K), or 89% as much. Of the heat in those grains, tunnelling aside, half is carried below 55 cm⁻¹ and nine tenths below 115, and the lowest three branches carry 72%. With the bulk crystal's tunnelling, the conductivity within such a grain is 0.74 W/(m K) along a, 0.74 along b and 0.69 along c. Tunnelling isn't calculated again for the mean values without four-phonon scattering, with one isotope of each element and in grains, but is held at 0.19 W/(m K).", "By the fitted force constants, the lowest optical mode at Γ is 79 cm⁻¹, moving the atoms mostly along c, with 96% of its kinetic energy on Sr; and the lowest mode of the waves that double the cell, at M, is 46 cm⁻¹, moving the atoms mostly perpendicular to c, with 87% of its kinetic energy on Sr and 13% on S (13% on S2).", "At 600 K its phonons are strongly damped. Heat then also shifts their frequencies, which is left out, and can change the value by a third or more.", "A separate calculation of its harmonic spectrum, by frozen waves, found no imaginary mode at its own wavevectors.", "The remaining notes are on the crystal's structure and ground state.", "Another structure of this formula, one from the Materials Project in space group Aea2, lies 7 meV per atom below the crystal."]}, "run_times": {"this_property": ["Drawing of randomly displaced supercells: 1 s on 4 vCPUs (Intel Xeon).", "r²SCAN single point, 80 runs: from 8 s (40 atoms, 2×2×2 k-mesh) to 19 s (40 atoms, 18 k-points) on 16 vCPUs (AMD EPYC), summing to 15 min.", "r²SCAN single point, 64 runs: from 14 s (32 atoms, 2×2×2 k-mesh) to 34 s (32 atoms, 12 k-points) on 4 vCPUs (AMD EPYC), summing to 22 min.", "r²SCAN DFPT permittivity and Born charges with their ground state (8 atoms, 80 k-points, further k-points of its own for the field's response): 26 s on 4 vCPUs (AMD EPYC).", "phono3py and FourPhonon, phonon Boltzmann transport with three-phonon scattering and randomly sampled four-phonon processes, after a fit of force constants to given forces (8 atoms, 1,377 three-phonon q-points): 2.8 min on 16 vCPUs (Intel Xeon).", "Together these used 6.3 vCPU-hours."]}}